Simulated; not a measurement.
{"formula": "ZnAl8", "space_group": "I4/mmm", "property": "electric field gradients and quadrupole couplings", "method": {"name": "r²SCAN", "program": "dft", "known_error": "In our tests on 74 crystals, 83 quadrupole couplings of various elements lay typically 10% from the measured ones, and within 25% four times in five, though small ones can be far off."}, "notes": ["The gradients are for atoms at rest. Vzz is the tensor's principal value of largest size. A coupling is the size of eQVzz/h, for the isotope's tabulated quadrupole moment Q (Stone, IAEA, INDC(NDS)-0833, 2021). A site's number counts its element's sites in the structure's order."], "caution": "Some of these results are doubtful; see the notes after them.", "structure": {"cell": {"a": 8.452, "c": 3.975}, "sites": [["Zn", "2a", 0, 0, 0], ["Al", "8h", 0.3341, 0.3341, 0], ["Al", "8i", 0.3324, 0, 0]], "relaxed_in": "r²SCAN", "starting_structure": "a calculated one from the Alexandria database"}, "values": {"sites": {"Zn": {"Vzz_1e21_V_per_m2": null}, "Al1": {"Vzz_1e21_V_per_m2": -0.39, "asymmetry": 0.03, "Vzz_axis": "at right angles to c", "isotope": "27Al", "quadrupole_coupling_size_MHz": 1.38, "highest_NQR_line_MHz": 0.414}, "Al2": {"Vzz_1e21_V_per_m2": 0.25, "asymmetry": 0.92, "Vzz_axis": "at right angles to c (along its bonds to Al and Zn)", "isotope": "27Al", "quadrupole_coupling_size_MHz": 0.874, "highest_NQR_line_MHz": 0.234}}}, "ground_state": {"method": "r²SCAN", "program": "dft", "energy_above_hull_meV_per_atom": 19, "magnetic_order": "none"}, "notes_on_the_results": {"notes": ["In 10²¹ V/m², Vzz comes out as −0.14 (asymmetry 0.00) at Zn. That isn't given as a value, since it changes much with the k-points.", "At Al2, a coarser mesh of k-points changes the gradient by 10%.", "By Löwdin's projections, Al1's p orbital along the axis of Vzz holds 0.71 electrons, and the two across it 0.76 each on average; Al2's p orbital along the axis of Vzz holds 0.75 electrons, and the two across it 0.68 each on average. These counts move charge from anions to cations, so they compare only between sites with like neighbours, and to about 0.03 electron. In our tests an imbalance of under 0.2 electron followed the gradient poorly.", "Where the asymmetry is near 1, Vzz's sign and axis say little."]}, "run_times": {"this_property": ["r²SCAN single point with electric field gradients (9 atoms, 3,000 k-points): 7 s on 16 vCPUs (AMD EPYC).", "r²SCAN single point with electric field gradients (9 atoms, 1,296 k-points): 11 s on 4 vCPUs (AMD EPYC).", "r²SCAN single point (9 atoms, 648 k-points): 8 s on 4 vCPUs (AMD EPYC).", "Together these used 3.1 vCPU-minutes."]}}